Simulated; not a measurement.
{"formula": "Ba2LaBiO6", "space_group": "C2/m", "property": "dielectric response", "method": {"name": "r²SCAN perturbation theory, at 0 K", "program": "dft", "known_error": "In our tests of r²SCAN on salts of Pb or Bi, without spin–orbit coupling, the static permittivity was typically 17% from the measured one and up to 68% (12 crystals), and no electronic permittivity under 10 was compared with a measurement."}, "notes": ["The indices and the reflectance, at normal incidence, hold well below the gap and above the vibrations, and the polarisability is by Clausius and Mossotti's relation. A single permittivity is a mean over directions, and the single index and the reflectance follow from the mean electronic permittivity. The principal indices are listed lowest first, and the birefringence is their spread.", "Tensors have x along a and y in the plane of a and b, and a Born tensor is that of the atom at its site's listed position, with a row for each direction of the field. An element's sites are numbered in the structure's order.", "The listed frequencies are harmonic, at Γ and transverse, with each degenerate set given once. Stability away from Γ wasn't calculated.", "The remaining notes are on the crystal's structure and ground state.", "The gap in r²SCAN is typically 20 to 30% too narrow, by our tests."], "structure": {"cell": {"a": 10.717, "b": 6.204, "c": 6.27, "beta": 125.12}, "sites": [["Ba", "4i", 0.2475, 0, 0.7392], ["La", "2a", 0, 0, 0], ["Bi", "2d", 0, 0.5, 0.5], ["O", "4i", 0.2659, 0, 0.189], ["O", "8j", 0.0427, 0.2614, 0.3097]], "relaxed_in": "r²SCAN", "starting_structure": "a calculated one from the Materials Project"}, "values": {"static_permittivity": 23.7, "electronic_permittivity": 4.45, "ionic_permittivity": 19.3, "refractive_index": 2.11, "principal_refractive_indices": [2.1, 2.101, 2.125], "birefringence": 0.025, "reflectance_below_the_gap": 0.127, "electronic_polarisability_Å3_per_formula_unit": 21.8, "static_permittivity_tensor": [[21.7, 0, 1.2], [0, 29.3, 0], [1.2, 0, 20.2]], "electronic_permittivity_tensor": [[4.43, 0, -0.04], [0, 4.41, 0], [-0.04, 0, 4.5]], "born_charges_e": [{"site": "Ba", "mean": 2.67, "tensor": [[2.62, 0, -0.08], [0, 2.64, 0], [-0.17, 0, 2.75]]}, {"site": "La", "mean": 4.59, "tensor": [[4.51, 0, -0.35], [0, 4.46, 0], [0.32, 0, 4.79]]}, {"site": "Bi", "mean": 4.98, "tensor": [[5.05, 0, 0.27], [0, 5.01, 0], [-0.24, 0, 4.89]]}, {"site": "O1", "mean": -2.48, "tensor": [[-2.92, 0, -0.7], [0, -1.82, 0], [-0.73, 0, -2.7]]}, {"site": "O2", "mean": -2.49, "tensor": [[-2.24, 0.51, 0.41], [0.49, -2.78, -0.65], [0.43, -0.6, -2.44]]}], "infrared_active_frequencies_cm-1": [83, 101, 114, 161, 163, 174, 180, 204, 244, 247, 252, 271, 497, 504, 516], "permittivity_that_each_adds": [4.96, 2.28, 1.33, 1.8, 1.06, 1.6, 0.27, 0.39, 1.13, 0.5, 1.49, 1.14, 0.45, 0.48, 0.41], "other_optical_frequencies_cm-1": [55, 66, 94, 104, 104, 197, 311, 319, 332, 474, 483, 647], "highest_polar_longitudinal_frequency_cm-1": 618}, "ground_state": {"method": "r²SCAN", "program": "dft", "energy_above_hull_meV_per_atom": 0, "magnetic_order": "none"}, "notes_on_the_results": {"notes": ["Of the 19.3 that the ions add to the mean permittivity, 4.96 comes from the vibration at 83 cm⁻¹ (kinetic energy 56% Ba, 23% O and 17% Bi), 2.28 from that at 101 cm⁻¹ (60% Ba, 20% Bi and 13% O) and 1.80 from that at 161 cm⁻¹ (68% La and 21% O). The polar vibrations' mean frequency, weighted by what each adds and taken over inverse squares, is 122 cm⁻¹.", "The lowest optical vibration's kinetic energy is 79% O and 21% Ba, and the highest one's 100% O.", "The structure's symmetry forbids piezoelectricity."]}, "run_times": {"this_property": ["r²SCAN DFPT Γ-point phonons, permittivity and Born charges with their ground state (10 atoms, 96 k-points, 256-point k-mesh for the field's response in a reduced basis): 7.6 min on 16 vCPUs (Intel Xeon)."]}}